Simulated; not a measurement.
{"formula": "Zn3P2S8", "space_group": "P-4n2", "property": "relaxed structure and ground state", "method": {"name": "MS2", "program": "VASP 6.6.1", "in_general": "The crystal is relaxed with density functional theory in VASP, a plane-wave PAW code, using MS2, a meta-GGA functional, with spin. DFT starts from a learned potential's guess (PET-MAD or PET-OMat) where that lies near the starting structure, and from the starting structure too where the guess goes far. A few collinear magnetic orders are tried wherever a moment survives, and the relaxation keeps the starting symmetry unless such an order lowers it. All this is at 0 K, for perfectly ordered crystals, without zero-point energy, spin–orbit coupling, a Hubbard U or long-range dispersion forces. VASP gives the energies, forces and stresses, and our own optimiser moves the atoms and the cell, with the stress corrected for the finite cutoff. In our tests, runs on one structure settled in states up to 0.17 eV per atom apart, and volumes were up to 8% too small."}, "values": {"volume_Å3_per_atom": 21.37, "density_g_per_cm3": 3.08, "formation_energy_eV_per_atom": -0.495, "band_gap_eV": 2.93, "least_direct_gap_eV": 2.93, "magnetic_order": "none"}, "structure": {"cell": {"a": 7.841, "c": 9.039}, "sites": [["Zn", "2a", 0, 0, 0], ["Zn", "4h", 0, 0.5, 0.0188], ["P", "4f", 0.2432, 0.2568, 0.25], ["S", "8i", 0.0245, 0.7479, 0.8628], ["S", "8i", 0.0316, 0.2365, 0.3745]], "relaxed_in": "MS2", "starting_structure": "a measured one from the Crystallography Open Database", "before_relaxation": {"space_group": "P-4n2", "cell": {"a": 7.823, "c": 9.053}, "sites": [["Zn", "2a", 0, 0, 0], ["Zn", "4h", 0, 0.5, 0.0191], ["P", "4f", 0.2446, 0.2554, 0.25], ["S", "8i", 0.0216, 0.747, 0.8615], ["S", "8i", 0.0325, 0.234, 0.374]]}}, "measured": ["Measured at an unlisted temperature: a = 7.823 Å and c = 9.053 Å (Jörgens et al., Zeitschrift für anorganische und allgemeine Chemie 628, 1765, 2002; COD 1531661). The relaxed volume is 0.3% larger. In the measured cell, the relaxed fractional coordinates put every atom within 0.03 Å of its measured place."], "notes_on_the_results": {"notes": ["Relaxed Zn₃P₂S₈: space group P-4n2, 26 atoms in the primitive cell, 21.37 Å³ per atom, 3.08 g/cm³", "Neighbours: Zn1 has 4 S at 2.34 Å [ZnS₄ tetrahedron, angles 106 to 116°]. Zn2 has 4 S (2 at 2.29 and 2 at 2.41 Å) [ZnS₄ tetrahedron, angles 103 to 130°]. P has 4 S (2 at 2.01 and 2 at 2.09 Å). S1 has 1 P at 2.09 Å and 2 Zn at 2.34 and 2.41 Å. S2 has 1 P at 2.01 Å and 1 Zn at 2.29 Å (P–S–Zn 105°). The shortest Zn–Zn distance is 3.92 Å.", "Formation energy: −0.495 eV per atom, from hcp Zn (space group P6_3/mmc), black P (space group Cmce; measured enthalpies usually start from red P or else from white P, which lies higher) and orthorhombic S₈ (space group Fddd).", "Magnetism: no moments survive from a start with parallel spins.", "Band gap (MS2): 2.93 eV, direct, at Γ."]}, "run_times": {"this_calculation": ["The learned potential PET-MAD, first guess at the structure, which DFT may not use (26 atoms): 10 s on 4 vCPUs (AMD EPYC).", "VASP, MS2 single point (26 atoms, 8 k-points, spin-polarised, light settings): 10 min on 4 vCPUs (AMD EPYC).", "VASP, MS2 single point (26 atoms, 36 k-points): 5.0 min on 16 vCPUs (AMD EPYC).", "The learned potential PET-OMat, finite-difference Hessian to precondition DFT's relaxation (26 atoms): 11 s on 4 vCPUs (AMD EPYC).", "VASP, MS2 relaxation (26 atoms, 8 k-points, 4 steps): 13 min on 16 vCPUs (AMD EPYC).", "VASP, MS2 single point with band energies (26 atoms, 3×3×3 k-mesh, bands at 32 k-points): 12 min on 16 vCPUs (AMD EPYC).", "Together these used 8.6 vCPU-hours."]}}